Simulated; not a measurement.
{"film": "amorphous ZrO₂", "guest": "K", "method": "Plane-wave PAW DFT in our DFT code, at Γ, in fixed periodic cells with one added atom of the guest. Many starts were proposed by a learned potential, and r²SCAN found every structure here, with a cutoff of 330 eV, coarse grids and a held total spin. Energies are single points at those structures, with a free spin and the program's search for lower electronic states, in r²SCAN, r²SCAN+rVV10 and PBEsol at 570 eV, and in HSE06 and DD-PBE0 at 510 eV. (The cutoffs are smooth, and the program's warnings quote their upper ends, 10% higher.) Another method may prefer another site, spin or path than r²SCAN's. DD-PBE0 is PBE0 with 1/ε∞ of exact exchange, here 0.22. A full shell with a wide gap was tested for a magnetic state only in r²SCAN. There is no spin–orbit coupling, and no thermal or zero-point term. A cell's highest filled and lowest empty Kohn–Sham levels are given where they lie at the guest, shifted for its images, which can put them outside the gap.", "cells": "The film is modelled by 6 periodic cells, with no surface, which were chosen from 12 for a low energy and a wide gap. First the learned potential PET-MAD-S 1.6 quenched them from the melt at a median rate of about 70 K/ps, with springs to keep hot anions from pairing. r²SCAN, in an earlier build of our DFT code, then aged each by keeping whichever of over 100 local disturbances lowered it, and r²SCAN+rVV10 relaxed it to zero stress. This record uses 3 of them.", "check_against_measurements": "We found no measured energy of solution or charge level to check these against. Ten ions' bonds in silica, two silicate glasses and As₂Se₃ were a mean of 3.7% from those in X-ray absorption, and mostly too long, which missed our mark of 3%. The measured ions have compensating charges nearby, which these lack, and six are in a glass of another composition.", "known_errors": "Cells scatter by a median 0.14 eV, and in 10 trials another seed's first search moved the stablest energy by a mean of 0.15 eV (each about 6% of a typical one), and at worst by 0.65 eV. In cells four times as large, 9 energies at charge +1 moved by a mean of 0.02 eV (about 1%), 16 at +2 by 0.10 eV (2%), and 10 at higher charges by 0.25 eV (5%), and at worst by 0.53 eV. About a tenth of charged sites have a potential that is centred away from the guest, and can be further off. VASP's r²SCAN, at the same structures, differed from 21 energies of solution by a mean of 0.04 eV (1.5%). A search twice as hard found a site over 0.1 eV lower for 16 of 81 charges, and ended that much higher for 3. Real films have rarer and deeper sites, and other defects, than a few small cells do, and their density may differ.", "film_alone": {"atoms_in_a_cell": {"O": 72, "Zr": 36}, "density_g_per_cm3": 5.51, "r²SCAN_permittivity_at_Γ_as_a_median_of_three_cells": {"static": 21.48, "optical": 4.61}, "gap_at_Γ_eV": {"r²SCAN": 4.1, "r²SCAN+rVV10": 4.09, "PBEsol": 3.59, "HSE06": 5.17, "DD-PBE0": 5.66}}, "definitions": "An energy of solution is that of moving one atom from its own crystal (bcc K, relaxed in each semilocal method on a dense mesh), or from the vacuum, to the lowest site found in a cell. Any electrons go to or from the middle of that method's gap. A real contact sets another Fermi level, and each eV higher adds the charge × 1 eV, so a negative energy needn't mean that the metal dissolves. A charge is the whole cell's, and needn't be the guest's oxidation state. Its images are corrected by Kumagai and Oba's scheme. Charges from 0 to +1 were tried. A learned potential relaxed over 100 starts in a cell, in its voids and its bonds, and at each charge r²SCAN relaxed the lowest few and some others. The guest replaces no atom, so a slow reaction with the film could end lower. A charge has values only if r²SCAN leaves no loose electron, hole or spin in the film in at least half of the cells, though the film's own bonds may take up or give a pair of electrons. A level under 0 or over the gap lies in a band. Two of the film's atoms count as bonded up to 0.33 Å over their covalent radii's sum, unless both are Si, Ge, B or P and they share two or more N, O or C neighbours. A bond is listed as broken or made only if their distance also changes by over 0.5 Å, and a metal's contacts with metals, Si or Ge aren't listed.", "stablest_charge_at_mid-gap": {"r²SCAN": "+1", "r²SCAN+rVV10": "+1", "PBEsol": "+1", "HSE06": "+1", "DD-PBE0": "+1"}, "its_mean_energy_of_solution_eV": {"from_its_crystal": {"r²SCAN": -1.45, "r²SCAN+rVV10": -1.72, "PBEsol": -1.47}, "from_the_free_atom": {"r²SCAN": -2.29, "r²SCAN+rVV10": -2.63, "PBEsol": -2.4, "HSE06": -2.2, "DD-PBE0": -2.17}}, "references'_moments_μB": {"the_free_atom": 1.0}, "methods_agree_on": {"the_sign_from_its_crystal": true, "the_sign_from_the_free_atom": true}, "by_charge": {"+1": {"mean_from_its_crystal_eV": {"r²SCAN": -1.45, "r²SCAN+rVV10": -1.72, "PBEsol": -1.47}, "mean_from_the_free_atom_eV": {"r²SCAN": -2.29, "r²SCAN+rVV10": -2.63, "PBEsol": -2.4, "HSE06": -2.2, "DD-PBE0": -2.17}, "r²SCAN_lowest_sites": {"cell 1": {"from_its_crystal_eV": -0.78, "charge_correction_in_that_eV": 0.12, "film's_bonds_changed": "none", "neighbours_Å": "O 2.40, O 2.44, O 2.45, O 2.47, O 2.48, O 2.60, O 2.82", "guest's_Bader_charge_e": 0.78, "cell's_moment_μB": 0, "atoms_within_3.6_Å_of_the_guest_xyz": "O -1.08 1.86 -1.05; O 1.50 -1.61 1.05; O -1.64 -1.81 -0.03; O -1.76 0.55 1.64; O -0.39 -0.35 -2.43; O 2.04 0.94 1.30; O 2.13 1.32 -1.30; Zr 2.93 -0.55 0.04; Zr -2.14 2.43 0.63; Zr 0.70 2.99 -1.26; Zr -0.09 -3.33 0.30; O 0.57 -2.89 -1.64; O 2.57 -1.13 -1.86; Zr -2.39 0.41 -2.35; Zr -2.53 -1.42 1.86; Zr 1.85 -0.51 2.86; Zr 1.54 0.34 -3.09"}, "cell 2": {"charge_correction_in_that_eV": 0.13, "film's_bonds_changed": "none", "neighbours_Å": "O 2.47, O 2.51, O 2.53, O 2.58, O 2.66, O 2.67, O 3.28", "guest's_Bader_charge_e": 0.81, "cell's_moment_μB": 0, "atoms_within_3.6_Å_of_the_guest_xyz": "O -1.64 -1.45 -1.13; O -0.79 2.18 0.96; O 0.69 -0.69 2.34; O 2.53 -0.47 -0.05; O 0.78 -0.58 -2.48; O 1.26 2.01 -1.23; O -3.09 -0.19 1.10; Zr -1.36 -0.80 -2.93; Zr 2.62 -0.36 2.04; Zr -0.04 3.40 -0.49; O 1.05 -2.98 -1.39; O 2.60 1.81 1.44; Zr -2.36 1.58 2.04; Zr 2.54 -1.59 -1.81; O -0.82 -3.36 0.87; Zr -2.68 -2.35 0.38"}, "cell 3": {"from_its_crystal_eV": -1.39, "charge_correction_in_that_eV": 0.12, "film's_bonds_changed": "none", "neighbours_Å": "O 2.43, O 2.46, O 2.47, O 2.63, O 2.79, O 2.85, O 2.87", "guest's_Bader_charge_e": 0.8, "cell's_moment_μB": 0, "atoms_within_3.6_Å_of_the_guest_xyz": "O -0.75 0.94 2.11; O -0.53 -2.38 0.24; O -0.76 -0.79 -2.21; O 2.34 0.69 1.00; O -1.85 2.09 -0.09; O 0.87 2.71 -0.16; O 2.29 -1.59 -0.63; Zr -2.09 -2.02 -1.26; Zr 0.95 2.15 2.15; Zr 2.60 1.66 -0.91; O 0.83 1.88 -2.69; Zr -0.75 2.93 -1.58; O -3.35 -0.30 -0.92; Zr 1.21 -3.31 -0.28"}}}}, "charges_with_no_value": {"0": "In r²SCAN an electron lies in the film, away from the guest, in most or all of the cells."}, "run_times": ["the guest's starting places, by geometry alone, 3 runs: 7 to 9 s each on 4 vCPUs (AMD EPYC).", "relaxations with a learned potential, and not DFT, 12 runs (109 atoms): 3 to 24 s each on one shared H100.", "relaxations at each charge, in r²SCAN at the searches' cutoff, in our DFT code, 3 runs (109 atoms): 564 to 906 s each on 8 vCPUs (AMD EPYC, Intel Xeon).", "single points in r²SCAN, then r²SCAN+rVV10, then PBEsol, with the search for lower states, in our DFT code, 6 runs (108 to 109 atoms): 79 to 135 s each on 8 vCPUs (AMD EPYC).", "single points in HSE06, then DD-PBE0, with the search for lower states, in our DFT code, 6 runs (108 to 109 atoms): 14 to 18 s each on one H200.", "relaxations of the film with the guest taken out, in r²SCAN at the searches' cutoff, in our DFT code, 3 runs (108 atoms): 61 to 71 s each on 4 vCPUs (Intel Xeon).", "the free atom in r²SCAN, in our DFT code (1 atoms): 40 s on 8 vCPUs (AMD EPYC).", "the free atom in r²SCAN+rVV10, in our DFT code (1 atoms): 37 s on 8 vCPUs (AMD EPYC).", "the free atom in PBEsol, in our DFT code (1 atoms): 19 s on 8 vCPUs (AMD EPYC).", "the free atom in HSE06, in our DFT code (1 atoms): 25 s on 8 vCPUs (AMD EPYC).", "the free atom in DD-PBE0, in our DFT code (1 atoms): 52 s on 8 vCPUs (AMD EPYC).", "the guest's own crystal, relaxed in r²SCAN, in our DFT code (1 atoms): 12 s on 8 vCPUs (AMD EPYC).", "the guest's own crystal, relaxed in r²SCAN+rVV10, in our DFT code (1 atoms): 15 s on 8 vCPUs (AMD EPYC).", "the guest's own crystal, relaxed in PBEsol, in our DFT code (1 atoms): 11 s on 8 vCPUs (AMD EPYC)."]}